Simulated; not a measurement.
{"formula": "ScAl7N8", "space_group": "Cm", "property": "a dopant's or impurity's charge states, levels and formation energy", "of": {"defect": "Ce on Sc's site"}, "series": ["Guests on Sc's site in ScAl7N8 (Cm)", "Ce on Sc's site in different crystals"], "results": {"r²SCAN": {"method": {"name": "r²SCAN supercell at one k-point, searched from several starting structures in PBEsol, corrected for its size, and set against HSE06's band edges, with the energies of the states that are stable or nearly so from a larger supercell of 128 atoms", "program": "VASP 6.6.1 for the supercells and the alignment of the band edges, and our DFT code for the host's permittivities, gap in HSE06 and competing phases, with our own scripts for the search, the relaxations and the size correction", "known_error": "Levels of a 4f shell weren't checked against measurement. In r²SCAN, Eu's lay 1.1 and 2.9 eV nearer the valence band, in two crystals, than an empirical model of spectra puts them. Formation energies were checked only for 8 interstitial 3d metals in Si, and were 0.43 eV (16%) from measured ones on average, and mostly too low.", "formation_energies": "They are VASP's, all raised by 0.07 eV, which is our DFT code's difference from it on single points at a charge of +1, each with its own elements. That is because VASP's PAW files here are lighter."}, "values": {"host_band_gap_in_HSE06_eV": 5.35, "stable_charges": [1, 0, -1], "further_charges_may_be_stable": true, "transition_levels": [{"charges": "+1/0", "above_valence_band_eV": 3.22, "below_conduction_band_eV": 2.13}, {"charges": "0/-1", "above_valence_band_eV": 5.3, "below_conduction_band_eV": 0.04}], "formation_energy_with_fermi_level_at_valence_band_top_eV": {"+1": -0.99, "0": 2.23, "-1": 7.53, "-2": 13.36}, "formation_energy_with_fermi_level_in_mid_gap_eV": 1.69, "growth_for_these_energies": {"favours_the_defect": "most", "chemical_potentials_from_elements_at_0_K_eV": {"Ce": -0.63, "Sc": -1.59}, "in_equilibrium_with": ["the phases into which the crystal would decompose, in its place", "solid CeN from the Materials Project", "solid ScN from the Materials Project"]}, "unpaired_electrons": {"+1": 0, "0": 1, "-1": 2}, "capture_of_a_carrier": {"charge_before": 0, "captures": "hole", "zero_phonon_line_eV": 3.22, "relaxation_energy_eV": 0.55, "mean_phonon_energy_meV": 85, "huang_rhys_factor": 6.5, "classical_barrier_to_nonradiative_capture_eV": 3.21, "emission_peak_if_radiative_eV": 2.67, "emission_width_at_300_K_eV": 0.53}}, "bader_charges": {"method": "Bader's partition of r²SCAN's density in our DFT code, on VASP's structures and spins, in units of e. They are usually much smaller than formal charges.", "by_the_cell's_charge": {"+2": {"guest": 2.04, "atom_that_it_replaces": 1.87, "nearest_neighbours": [{"element": "N", "count": 4, "mean_charge": -2.07, "in_the_perfect_crystal": -2.34}]}, "+1": {"guest": 2.03, "atom_that_it_replaces": 1.87, "nearest_neighbours": [{"element": "N", "count": 4, "mean_charge": -2.21, "in_the_perfect_crystal": -2.34}]}, "0": {"guest": 1.76, "atom_that_it_replaces": 1.87, "nearest_neighbours": [{"element": "N", "count": 4, "mean_charge": -2.31, "in_the_perfect_crystal": -2.34}]}, "−1": {"guest": 1.45, "atom_that_it_replaces": 1.87, "nearest_neighbours": [{"element": "N", "count": 4, "mean_charge": -2.36, "in_the_perfect_crystal": -2.34}]}}}, "second_code": {"method": "Our DFT code repeated the stable states in r²SCAN as single points on VASP's structures and spins, with its own PAW files and its own energies of the elements. It then searched each for a lower electronic state, with the spin free and the atoms held. The structures, the band edges, any change in a larger supercell and any hydrogen-like estimate are taken from the first calculation, so those aren't checked.", "levels_above_valence_band": {"(+1/0)": {"VASP_eV": 3.22, "dft_eV": 3.2, "difference_as_percent_of_the_gap": -0.4}, "(0/−1)": {"VASP_eV": 5.3, "dft_eV": 5.31, "difference_as_percent_of_the_gap": 0.2}}, "formation_energy_from_the_elements_in_mid_gap": {"VASP_eV": 2.58, "dft_eV": 2.65, "difference_as_percent": 2.7}, "search_by_charge": {"+2": "It found no state more than 0.05 eV lower.", "+1": "It found no state more than 0.05 eV lower.", "0": "It found no state more than 0.05 eV lower.", "−1": "It found no state more than 0.05 eV lower."}}, "g0w0": {"method": "Our DFT code ran G₀W₀ from r²SCAN, without spin–orbit coupling, on the host's own cell, with a k-mesh of 3×3×3, and on the defect's closed shells, with the supercell's 64 sites and one k-point. A closed shell's quasiparticle gives the level with the atoms held, and our own code corrects that for the cell's size, taking its charge as a point. VASP's energy of the relaxation that follows is added where an electron leaves, and subtracted where one arrives. A level that takes several electrons at once is the mean of its steps. These levels weren't converged in the cell's size or checked against measurements, and a d or f level can depend strongly on the functional from which G₀W₀ starts.", "host's_gap_eV": 5.98, "levels": {"(+1/0)": {"r²SCAN's_level_as_percent_of_HSE06's_gap": 60, "doubt": "Our DFT code warned of this quasiparticle, or it mixes several of r²SCAN's orbitals.", "G₀W₀'s_level_above_its_valence_band_eV": 3.2, "as_percent_of_its_gap": 53, "steps": [{"from_charge": 1, "to_charge": 0, "G₀W₀'s_level_with_the_atoms_held_eV": 3.66, "r²SCAN's_relaxation_energy_eV": 0.49, "change_in_a_larger_supercell_eV": 0.03}]}}}}, "HSE06": {"method": {"name": "HSE06 supercell at one k-point, with the atoms relaxed from where r²SCAN left them after a search in PBEsol, and corrected for its size, with r²SCAN's changes of energy in a larger supercell of 128 atoms", "program": "Our DFT code, after the semilocal runs in VASP 6.6.1, with our own scripts for the search, the relaxations and the size correction", "known_error": "Levels of a 4f shell weren't checked against measurement. In r²SCAN, Eu's lay 1.1 and 2.9 eV nearer the valence band, in two crystals, than an empirical model of spectra puts them."}, "values": {"host_band_gap_eV": 5.35, "stable_charges": [1, 0], "further_charges_may_be_stable": true, "transition_levels": [{"charges": "+1/0", "above_valence_band_eV": 2.9, "below_conduction_band_eV": 2.45}]}}, "DD-RSH-CAM": {"method": {"name": "DD-RSH-CAM supercell at one k-point, with the atoms relaxed from where r²SCAN left them after a search in PBEsol, and corrected for its size, with r²SCAN's changes of energy in a larger supercell of 128 atoms", "program": "Our DFT code, after the semilocal runs in VASP 6.6.1, with our own scripts for the search, the relaxations and the size correction", "known_error": "Levels of a 4f shell weren't checked against measurement. In r²SCAN, Eu's lay 1.1 and 2.9 eV nearer the valence band, in two crystals, than an empirical model of spectra puts them."}, "values": {"host_band_gap_eV": 6.0, "stable_charges": [1, 0], "further_charges_may_be_stable": true, "transition_levels": [{"charges": "+1/0", "above_valence_band_eV": 3.55, "below_conduction_band_eV": 2.45}]}}}, "formation_energy_from_the_elements_in_mid_gap": {"about": "The guest comes from its element at 0 K, and any atom that it replaces returns to its own, so no compound limits their chemical potentials. The Fermi level is in the middle of HSE06's gap, and each method has its own lowest charge there. The elements have r²SCAN's structures and magnetic orders in each method, but for weak moments and moves worth under 0.05 eV, and any change that r²SCAN found in a larger supercell is added in each. Unless it's noted otherwise, the r²SCAN and rev-vdW-DF2 values are VASP's, shifted by our DFT code's difference from it on single points in r²SCAN. The HSE06 value comes from the same code and supercells as its levels, with no dispersion forces. The rev-vdW-DF2 value comes from single points in VASP on r²SCAN's structures and spins, at each charge within 0.5 eV of the lowest in r²SCAN. HSE06's and rev-vdW-DF2's formation energies haven't been checked against measurements. HSE06's value rests on elemental Ce and Sc, and a hybrid is poorly suited to a metal with partly filled d bands.", "r²SCAN": {"program": "VASP, shifted towards our DFT code", "charge": 1, "energy_eV": 2.65}, "HSE06": {"program": "our DFT code", "charge": 1, "energy_eV": 2.19, "by_charge_with_fermi_level_at_valence_band_top_eV": {"+1": -0.48, "0": 2.42}}, "rev-vdW-DF2": {"program": "VASP, shifted towards our DFT code", "charge": 1, "energy_eV": 2.83}, "agreement": {"on_the_sign": "they agree", "spread_eV": 0.64, "spread_as_percent_of_the_mean_size": 25}}, "explaining_quantities": {"about": "These are for the first supercell, and the charges that came out stable, except those whose energy is only an estimate. Each functional relaxes from the last one's structure, and stops once it's predicted to gain under 8 meV more (16 in r²SCAN, after its first step), so distances may be a few hundredths of an Å off its own minimum, or still the last one's. One k-point can split bonds that should be equal, by as much as 6% for a soft centre in a narrow gap, and so a splitting of that size doesn't show a real distortion. A guest's move off its site may be false too. Orbitals are Kohn–Sham ones at the supercell's one k-point, which misses the band edges, and count from that functional's own valence-band top with no correction for the cell's charge, so they aren't transition levels. The nearest atoms needn't all be bonded.", "host_band_edges_on_r²SCAN's_structure_with_the_mean_potentials_aligned": {"r²SCAN": {"valence_band_top_eV": 0.0, "conduction_band_bottom_eV": 4.67}, "HSE06": {"valence_band_top_eV": -0.62, "conduction_band_bottom_eV": 4.72}}, "host_static_permittivity_in_r²SCAN_principal_values": [8.4, 8.5, 10.1], "r²SCAN": {"moments_and_shares": "within VASP's atomic spheres", "nearest_atoms_of_the_replaced_atom_Å": {"N": [2.03, 2.03, 2.04, 2.07]}, "by_charge": {"+2": {"is_settled": false, "nearest_atoms_Å": {"N": [2.13, 2.13, 2.15, 2.2]}, "guest_off_its_site_Å": 0.17, "largest_move_of_a_host_atom_Å": 0.28, "the_cell's_moment_μB": 1, "moment_on_the_guest_μB": 0.08, "highest_filled_orbital": {"eV": -0.06, "percent_on_the_guest": 10}, "lowest_empty_orbital": {"eV": 0.51, "percent_on_the_guest": 23}}, "+1": {"no_atom_moved_in_this_functional": true, "nearest_atoms_Å": {"N": [2.15, 2.15, 2.15, 2.23]}, "guest_off_its_site_Å": 0.04, "largest_move_of_a_host_atom_Å": 0.15, "the_cell's_moment_μB": 0, "highest_filled_orbital": {"eV": 0.17, "percent_on_the_guest": 18}, "lowest_empty_orbital": {"eV": 2.2, "percent_on_the_guest": 98}}, "0": {"nearest_atoms_Å": {"N": [2.21, 2.21, 2.22, 2.29]}, "guest_off_its_site_Å": 0.05, "largest_move_of_a_host_atom_Å": 0.26, "the_cell's_moment_μB": 1, "moment_on_the_guest_μB": 0.83, "highest_filled_orbital": {"eV": 3.36, "percent_on_the_guest": 93}, "lowest_empty_orbital": {"eV": 4.1, "percent_on_the_guest": 98}}, "-1": {"nearest_atoms_Å": {"N": [2.24, 2.24, 2.25, 2.31]}, "guest_off_its_site_Å": 0.09, "largest_move_of_a_host_atom_Å": 0.32, "the_cell's_moment_μB": 2, "moment_on_the_guest_μB": 1.2, "highest_filled_orbital": {"eV": 4.58, "percent_on_the_guest": 89}, "lowest_empty_orbital": {"eV": 5.25, "percent_on_the_guest": 79}}}}, "HSE06": {"moments_and_shares": "Hirshfeld's and Voronoi's, in our DFT code", "nearest_atoms_of_the_replaced_atom_Å": {"N": [2.02, 2.02, 2.03, 2.07]}, "by_charge": {"+2": {"is_settled": false, "nearest_atoms_Å": {"N": [2.11, 2.11, 2.18, 2.19]}, "guest_off_its_site_Å": 0.16, "largest_move_of_a_host_atom_Å": 0.32, "the_cell's_moment_μB": 1, "moment_on_the_guest_μB": 0.09, "highest_filled_orbital": {"eV": -0.13, "percent_on_the_guest": 2}, "lowest_empty_orbital": {"eV": 1.33, "percent_on_the_guest": 14}}, "+1": {"nearest_atoms_Å": {"N": [2.13, 2.13, 2.13, 2.2]}, "guest_off_its_site_Å": 0.03, "largest_move_of_a_host_atom_Å": 0.13, "the_cell's_moment_μB": 0, "highest_filled_orbital": {"eV": 0.08, "percent_on_the_guest": 9}, "lowest_empty_orbital": {"eV": 3.77, "percent_on_the_guest": 79}}, "0": {"nearest_atoms_Å": {"N": [2.22, 2.23, 2.23, 2.29]}, "guest_off_its_site_Å": 0.05, "largest_move_of_a_host_atom_Å": 0.27, "the_cell's_moment_μB": 1, "moment_on_the_guest_μB": 0.96, "highest_filled_orbital": {"eV": 2.71, "percent_on_the_guest": 92}, "lowest_empty_orbital": {"eV": 5.83, "percent_on_the_guest": 24}}}}, "DD-RSH-CAM": {"moments_and_shares": "Hirshfeld's and Voronoi's, in our DFT code", "nearest_atoms_of_the_replaced_atom_Å": {"N": [2.02, 2.02, 2.03, 2.07]}, "by_charge": {"+2": {"is_settled": false, "nearest_atoms_Å": {"N": [2.09, 2.09, 2.17, 2.19]}, "guest_off_its_site_Å": 0.14, "largest_move_of_a_host_atom_Å": 0.3, "the_cell's_moment_μB": 1, "moment_on_the_guest_μB": 0.1, "highest_filled_orbital": {"eV": -0.17, "percent_on_the_guest": 1}, "lowest_empty_orbital": {"eV": 2.3, "percent_on_the_guest": 14}}, "+1": {"nearest_atoms_Å": {"N": [2.13, 2.13, 2.13, 2.19]}, "guest_off_its_site_Å": 0.02, "largest_move_of_a_host_atom_Å": 0.12, "the_cell's_moment_μB": 0, "highest_filled_orbital": {"eV": -0.02, "percent_on_the_guest": 8}, "lowest_empty_orbital": {"eV": 5.6, "percent_on_the_guest": 63}}, "0": {"nearest_atoms_Å": {"N": [2.23, 2.23, 2.24, 2.3]}, "guest_off_its_site_Å": 0.05, "largest_move_of_a_host_atom_Å": 0.28, "the_cell's_moment_μB": 1, "moment_on_the_guest_μB": 0.97, "highest_filled_orbital": {"eV": 1.62, "percent_on_the_guest": 86}, "lowest_empty_orbital": {"eV": 6.8, "percent_on_the_guest": 6}}}}}, "structure": {"host": {"relaxed_in": "r²SCAN", "relaxed_by": "our DFT code", "cell": {"a": 10.037, "b": 6.322, "c": 7.426, "beta": 132.42}, "sites": [["Sc", "2a", 0, 0, 0], ["Al", "2a", 0.0914, 0, 0.6677], ["Al", "2a", 0.5068, 0, 0.0055], ["Al", "2a", 0.5827, 0, 0.6645], ["Al", "4b", 0.2545, 0.253, 0.5017], ["Al", "4b", 0.3413, 0.2476, 0.1728], ["N", "2a", 0.2063, 0, 1.0004], ["N", "2a", 0.2828, 0, 0.6684], ["N", "2a", 0.7005, 0, 0.0034], ["N", "2a", 0.7621, 0, 0.6476], ["N", "4b", 0.0329, 0.2643, 0.1804], ["N", "4b", 0.4455, 0.2523, 0.5034]], "starting_structure": "an ordered model of a disordered alloy, made by putting other elements into a structure from the Materials Project or the Crystallography Open Database and relaxing it with the learned potential PET-OMat"}, "defect_in_r²SCAN": {"supercell_vectors_Å": [[-5.012, 6.322, 5.48], [5.012, 6.322, -5.48], [-5.026, 6.322, -5.484]], "the_16_nearest_atoms_from_the_guest_by_charge_Å": {"+2, not settled": [["N", -0.52, 1.69, 1.18], ["N", -0.52, -1.69, 1.18], ["N", -0.66, 0.0, -2.04], ["N", 2.19, 0.0, 0.18], ["N", -2.89, 0.0, 0.16], ["Al", -2.58, 0.0, -1.75], ["Al", 0.12, -1.64, -2.67], ["Al", 0.12, 1.64, -2.67], ["Al", -2.44, -1.62, 1.13], ["Al", -2.44, 1.62, 1.13], ["Al", 2.71, 0.0, -1.69], ["Al", 0.12, -3.2, 0.19], ["Al", 0.12, 3.2, 0.19], ["Al", 2.66, -1.58, 1.13], ["Al", 2.66, 1.58, 1.13], ["Al", 0.12, 1.6, 2.95]], "+1": [["N", -0.68, 0.0, -2.04], ["N", -0.61, 1.76, 1.08], ["N", -0.61, -1.76, 1.08], ["N", 2.23, 0.0, 0.04], ["N", -2.95, 0.0, 0.05], ["Al", -2.5, -1.63, 1.01], ["Al", -2.5, 1.63, 1.01], ["Al", -2.56, 0.0, -1.86], ["Al", 0.04, 1.58, -2.76], ["Al", 0.04, -1.58, -2.76], ["Al", 0.04, 3.2, 0.07], ["Al", 0.05, -3.21, 0.07], ["Al", 2.66, 0.0, -1.81], ["Al", 2.63, 1.59, 1.0], ["Al", 2.63, -1.58, 1.0], ["Al", 0.05, 1.63, 2.82]], "0": [["N", -0.7, 1.8, 1.09], ["N", -0.7, -1.8, 1.09], ["N", -0.76, 0.0, -2.08], ["N", 2.29, 0.0, 0.02], ["N", -3.05, 0.0, 0.04], ["Al", -0.03, -1.57, -2.76], ["Al", -0.03, 1.57, -2.76], ["Al", -2.55, -1.62, 0.99], ["Al", -2.55, 1.62, 0.99], ["Al", 2.62, 0.0, -1.83], ["Al", -0.02, -3.19, 0.06], ["Al", -0.02, 3.19, 0.06], ["Al", 2.59, -1.58, 0.98], ["Al", 2.59, 1.59, 0.98], ["Al", -2.61, 0.0, -1.86], ["Al", -0.01, 1.63, 2.8]], "-1": [["N", -0.78, -1.8, 1.08], ["N", -0.78, 1.81, 1.08], ["N", -0.81, 0.0, -2.1], ["N", 2.31, 0.0, -0.01], ["N", -3.14, 0.0, 0.02], ["Al", 2.54, 1.58, 0.96], ["Al", 2.54, -1.58, 0.96], ["Al", -0.05, -3.15, 0.03], ["Al", -0.05, 3.15, 0.04], ["Al", -0.06, -1.57, -2.74], ["Al", -0.06, 1.57, -2.75], ["Al", 2.57, 0.0, -1.85], ["Al", -0.05, -1.58, 2.75], ["Al", -0.05, 1.58, 2.75], ["Al", -2.61, 1.61, 0.97], ["Al", -2.61, -1.61, 0.97]]}}}, "notes": {"on all the methods": ["Charges from +2 to −3 were calculated, in a supercell of 64 atoms whose images lie 9.8 Å apart. There, at one mean-value k-point, away from Γ, VASP relaxed 60 defect structures with PBEsol, and then, with r²SCAN, the best at each charge that the defect held. A relaxation stops, often at its first step in the second functional, once it is predicted to gain under 4 meV more in the first or 8 meV in the second (16 after its first step), and that gain is counted. One that runs out of steps may have up to 50 meV left. The size correction (after Kumagai and Oba) uses a static permittivity of 8.4 to 10.1 by axis. Of the structures in PBEsol, 24 began from random distortions, at charges of +2, +1, 0 and −1. Where PBEsol left other forms near the best there, the lowest few were relaxed in r²SCAN too. Last, three in PBEsol began from the best structure of a nearby charge, which led to a lower state at a charge of −2. That stage, with its finds carried to nearby charges, lowered the first supercell's own state by 0.23 eV at −2.", "Only the nearest neighbours are listed, so longer bonds may be left out.", "Every value leaves out spin–orbit coupling, which in r²SCAN hardly changes the host's gap.", "The host was relaxed with its symmetry kept. On a coarser k-mesh that both codes took, VASP's gap with the supercell's PAW files differs from our DFT code's in HSE06 by −0.011 eV (−0.2%), and in DD-RSH-CAM by −0.051 eV (−0.8%). The conduction-band bottom is set by our DFT code's gap, so depths below it from VASP's cells would change by as much against VASP's own.", "DD-RSH-CAM's share of exact exchange comes from the electronic permittivity in r²SCAN, and wasn't made self-consistent. Fitted to the screening in the random-phase approximation on r²SCAN's bands, its inverse range is 1.42 Å⁻¹.", "The search can still miss a lower structure. In 91 settled defects of a random sample, twelve further random starting structures at each charge that they held lowered the least energy at some Fermi level by over 0.1 eV in 11, in r²SCAN's first supercell. The median of those falls was 0.4 eV (17% of the gap), and the largest 1.9 eV. Counting unstable charges too, 27 of 424 states fell by over 0.1 eV. This record's values include no such further random structures.", "At a charge of −2, the search's last stage replaced its earlier state, for a gain of under 0.5 eV. That earlier state could still be the lower in a larger supercell or a hybrid.", "To scale any error here, 0.1 eV is 1.9% of this crystal's gap in HSE06. The tests and other runs of ours that the methods' notes cite mostly used earlier builds of the programs."], "on r²SCAN": ["Aligned by the mean electrostatic potential, HSE06's valence-band top lies 0.62 eV below r²SCAN's, and its conduction-band bottom 0.05 eV above r²SCAN's, whose gap is 4.67 eV with the supercell's settings. Unless it is said below, a deep level stays put while those edges move, so its depth changes by that edge's shift.", "With r²SCAN, VASP also relaxed the states that are stable or nearly so in a larger supercell, of 128 atoms whose images lie 11.9 Å apart, and corrected them likewise. That changed their energies by +0.01 eV at +2, −0.01 eV at +1, +0.03 eV at 0 and 0.00 eV at −1. The results include those changes, while the structures and the relaxation that follows a capture are the first cell's. Any other charge takes the change of the nearest one that was repeated. Counting from the valence-band top, the first cell alone gave (+2/+1) at 0.42 eV; (+1/0) at 3.18 eV; (0/−1) at 5.32 eV. Not all of that is settled.", "At a charge of +1, it has 4 N at 2.15 to 2.23 Å, where Sc had 4 N at 2.02 to 2.07 Å. At a charge of 0, with one unpaired electron and 90% of the atoms' spin on one Ce, it has 4 N at 2.21 to 2.29 Å, where Sc had 4 N at 2.02 to 2.07 Å. At a charge of +2, with one unpaired electron and 38% of the atoms' spin on one N, it has 4 N at 2.13 to 2.20 Å, where Sc had 4 N at 2.02 to 2.07 Å. At a charge of −1, with two unpaired electrons and 83% of the atoms' spin on one Ce, it has 4 N at 2.24 to 2.31 Å, where Sc had 4 N at 2.02 to 2.07 Å.", "These energies put the crystal 84 meV per atom above its competing phases of other formulas, so it is taken as level with them, which narrows the chemical potentials' range or fixes them.", "At a charge of 0 the defect can capture a hole from the valence-band top, which frees 3.22 eV. The atoms then move, by 0.9 amu^½ Å in mass-weighted distance, and give 0.55 eV to phonons, so the emission peaks at 2.67 eV. Of that relaxation, 0.24 eV is the correction for the cell's size, mostly for the ions' polarisation beyond it. The motion and its forces are only those within the cell. By the forces that set off that motion, the phonons' mean energy is 85 meV, and so the Huang–Rhys factor is 6.5. That makes the band 0.51 eV wide at half its height in the cold, and 0.53 eV at 300 K. The two states' parabolas cross 3.2 eV up, which is the classical barrier to capture without light. Any error in HSE06's gap passes into these energies. Stiff modes rule the phonons' mean energy, so the Huang–Rhys factor is a lower bound. This isn't the light of a transition within Ce's own d or f shells, which wasn't calculated. The hole is taken from its band's edge, though by this method it first traps itself in this crystal, by 0.40 eV, which would lower the zero-phonon line by as much. In our tests of an earlier version of this method in GaN, emission peaks were 0.15 to 0.9 eV too low, or 4 to 26% of its gap.", "Where Ce has a partly filled d or f shell, its levels are less sure, since r²SCAN misplaces such a shell. Spin–orbit coupling is left out, though it is strong in the f shell of Ce.", "At a charge of +2 the last hole lies on the host, is repelled by the defect, and is bound by less than the valence-band top moves from r²SCAN to HSE06, so that charge isn't counted. Whether a charge more positive than +1 is stable isn't known, since that turns on an energy that this method can't give.", "These numbers aren't settled, and are only for information. With the Fermi level at the valence-band top, the formation energy came out at −1.39 eV at a charge of +2. Counted from the valence-band top, the runs put the level (+2/+1) at 0.40 eV.", "With the Fermi level at the valence-band top, the formation energy is 19.55 eV at a charge of −3. By these runs that charge is never stable, and in a larger cell the defect may not keep it.", "N₂ is taken as no richer than at 1000 K and 1 bar, and all else is at 0 K. With the Fermi level less than 0.99 eV above the valence-band top its energy is below zero, so it would form until it had pushed the Fermi level back. No growth is in equilibrium with so unstable a crystal. ", "At a charge of −2, where it isn't stable, the last carriers may be the band's own, which only so small a cell holds near the defect. The level (0/−1) lies inside r²SCAN's own conduction band, and would leave the gap if it moved with that edge to HSE06's. The level (0/−1) lies so near the conduction-band bottom that the charge −1 may not be stable. HSE06 often makes so wide a gap too narrow, by a few tenths of an eV or, in the widest, by over 2 eV, so levels may lie further from one edge or both than is given, and one just inside the true gap may be missed. The edges' error also passes into the formation energies of charged states, and of those with a shallow or localised carrier.", "The chemical potentials rest on energies at 0 K in r²SCAN, by our DFT code, of the elements, the host and any competing phases, each relaxed within its symmetry and searched for lower magnetic states in small cells. Those phases were picked from lists of known and predicted crystals by earlier calculations and learned potentials' estimates, so one may have been missed. Unmeasured cells that seem to be only the host with a little of the guest weren't counted.", "The formation energy depends only on the difference between the two chemical potentials, and other pairs may give the same."], "on HSE06": ["Our DFT code then relaxed the perfect cell and seven of the defect's structures in HSE06, on the same lattice. The perfect cell's atoms moved by up to 0.01 Å, which gained 0.01 eV, and the defect's structures were given the same moves beforehand. The valence-band top and the gap of 5.35 eV are HSE06's by our DFT code for the crystal's own cell, whose atoms were relaxed likewise, but on a k-mesh and with its symmetry kept. That hardly changed the gap.", "A charge of +2 isn't counted, since in r²SCAN the last carrier at +2 lies on the host, and is repelled by the defect.", "At each structure's end our DFT code searched for a lower electronic state, with the net spin free. The atoms were held in that search, so it can miss a state that is lower only once they have moved. For the states that count it found none more than 0.03 eV lower.", "With r²SCAN, VASP also relaxed the states that are stable or nearly so in a larger supercell, of 128 atoms whose images lie 11.9 Å apart, and corrected them likewise. That changed their energies by +0.01 eV at +2, −0.01 eV at +1, +0.03 eV at 0 and 0.00 eV at −1. HSE06 wasn't run in that cell, and its energies at those charges are given the same changes. Any other charge takes the change of the nearest one that was repeated.", "As the Fermi level rises through the gap, the defect's charge seems to go from +2 to +1, then 0. (+2/+1) isn't settled, and came out 0.02 eV above the valence-band top and 5.33 eV below the conduction-band bottom. (+1/0) lies 2.90 eV above the valence-band top and 2.45 eV below the conduction-band bottom. No negative state was found to be stable in the gap (though the crossing (0/−1) lies only 0.25 eV inside the conduction band).", "Counting from the valence-band top, the study from r²SCAN's energies, in the same gap, has (+2/+1) at 0.40 eV; (+1/0) at 3.22 eV; (0/−1) at 5.30 eV. Not all of that study's levels are settled.", "At a charge of +1, it has 4 N at 2.13 to 2.20 Å, where Sc had 4 N at 2.02 to 2.06 Å. At a charge of +2, with one unpaired electron and 51% of the atoms' spin on one N, it has 4 N at 2.11 to 2.19 Å, where Sc had 4 N at 2.02 to 2.06 Å. At a charge of 0, with one unpaired electron and 94% of the atoms' spin on one Ce, it has 4 N at 2.22 to 2.29 Å, where Sc had 4 N at 2.02 to 2.06 Å.", "The defect's own relaxation in HSE06 gained 0.03 eV at +2, 0.01 eV at +1, 0.01 eV at 0, 0.05 eV at −1, 0.03 eV at −2 and 0.02 eV at −3.", "At a charge of 0 the defect can capture a hole from the valence-band top, which frees 2.90 eV. The atoms then move, by 1.1 amu^½ Å in mass-weighted distance, and give 0.80 eV to phonons, so the emission peaks at 2.10 eV. Of that relaxation, 0.26 eV is the correction for the cell's size, mostly for the ions' polarisation beyond it. The motion and its forces are only those within the cell. By the forces that set off that motion, the phonons' mean energy is 84 meV, and so the Huang–Rhys factor is 9.6. That makes the band 0.61 eV wide at half its height in the cold, and 0.63 eV at 300 K. The two states' parabolas cross 1.4 eV up, which is the classical barrier to capture without light. Any error in HSE06's gap passes into these energies. Stiff modes rule the phonons' mean energy, so the Huang–Rhys factor is a lower bound. This isn't the light of a transition within Ce's own d or f shells, which wasn't calculated. This hybrid's light, as it's calculated here, wasn't checked against measurement.", "Where Ce has a partly filled d or f shell, its levels are less sure, since its starting structures and spins come from semilocal functionals, and a hybrid too can misplace such a shell. Spin–orbit coupling is left out, though it is strong in the f shell of Ce. That near the valence-band top, and at so high a charge, (+2/+1) may not lie in the gap at all, given the error of the correction for the cell's size.", "HSE06 often makes so wide a gap too narrow, by a few tenths of an eV or, in the widest, by over 2 eV, so levels may lie further from one edge or both than is given, and one just inside the true gap may be missed.", "The search can miss holes that are trapped on separate anions, and the hybrid was given a further start for them only where its notes say so, on one choice of atoms. So a state with several holes may lie lower than any here, by some tenths of an eV or more, which would move or add levels on the valence band's side."], "on DD-RSH-CAM": ["Our DFT code then relaxed the perfect cell and seven of the defect's structures in DD-RSH-CAM, on the same lattice. The perfect cell's atoms moved by up to 0.01 Å, which gained 0.01 eV, and the defect's structures were given the same moves beforehand. The valence-band top and the gap of 6.00 eV are DD-RSH-CAM's by our DFT code for the crystal's own cell, whose atoms were relaxed likewise, but on a k-mesh and with its symmetry kept. That hardly changed the gap. DD-RSH-CAM's share of exact exchange falls from 100% at short range to 22% at long range, which is the inverse of the crystal's electronic permittivity, and is half way between at 0.3 Å.", "A charge of +2 isn't counted, since in r²SCAN the last carrier at +2 lies on the host, and is repelled by the defect.", "At each structure's end our DFT code searched for a lower electronic state, with the net spin free. The atoms were held in that search, so it can miss a state that is lower only once they have moved. For the states that count it found none more than 0.03 eV lower.", "With r²SCAN, VASP also relaxed the states that are stable or nearly so in a larger supercell, of 128 atoms whose images lie 11.9 Å apart, and corrected them likewise. That changed their energies by +0.01 eV at +2, −0.01 eV at +1, +0.03 eV at 0 and 0.00 eV at −1. DD-RSH-CAM wasn't run in that cell, and its energies at those charges are given the same changes. Any other charge takes the change of the nearest one that was repeated.", "No negative state was found to be stable in the gap (though the crossing (0/−1) lies only 0.24 eV inside the conduction band).", "Counting from the valence-band top, the study from r²SCAN's energies, in HSE06's gap of 5.3 eV, has (+2/+1) at 0.40 eV; (+1/0) at 3.22 eV; (0/−1) at 5.30 eV. That puts (+2/+1) 4.95 eV, (+1/0) 2.13 eV and (0/−1) 0.04 eV below HSE06's conduction-band bottom. Not all of that study's levels are settled.", "At a charge of +1, it has 4 N at 2.13 to 2.19 Å, where Sc had 4 N at 2.02 to 2.06 Å. At a charge of +2, with one unpaired electron and 58% of the atoms' spin on one N, it has 4 N at 2.09 to 2.19 Å, where Sc had 4 N at 2.02 to 2.06 Å. At a charge of 0, with one unpaired electron and 94% of the atoms' spin on one Ce, it has 4 N at 2.23 to 2.30 Å, where Sc had 4 N at 2.02 to 2.06 Å.", "The defect's own relaxation in DD-RSH-CAM gained 0.09 eV at +2, 0.03 eV at +1, 0.01 eV at 0, 0.24 eV at −1, 0.07 eV at −2 and 0.06 eV at −3.", "Of that relaxation, 0.27 eV is the correction for the cell's size, mostly for the ions' polarisation beyond it. The motion and its forces are only those within the cell. By the forces that set off that motion, the phonons' mean energy is 85 meV, and so the Huang–Rhys factor is 11. That makes the band 0.66 eV wide at half its height in the cold, and 0.69 eV at 300 K. The two states' parabolas cross 1.8 eV up, which is the classical barrier to capture without light. Any error in DD-RSH-CAM's gap passes into these energies. Stiff modes rule the phonons' mean energy, so the Huang–Rhys factor is a lower bound. This isn't the light of a transition within Ce's own d or f shells, which wasn't calculated. This hybrid's light, as it's calculated here, wasn't checked against measurement.", "Where Ce has a partly filled d or f shell, its levels are less sure, since its starting structures and spins come from semilocal functionals, and a hybrid too can misplace such a shell. Spin–orbit coupling is left out, though it is strong in the f shell of Ce.", "The search can miss holes that are trapped on separate anions, and the hybrid was given a further start for them only where its notes say so, on one choice of atoms. So a state with several holes may lie lower than any here, by some tenths of an eV or more, which would move or add levels on the valence band's side."]}, "run_times": ["HSE06 single point, with a search for lower states, in our DFT code, 2 runs (64 atoms): 113 to 114 s each on 8 vCPUs (AMD EPYC, Intel Xeon).", "HSE06 relaxation, with a search for lower states, in our DFT code, 8 runs (64 atoms): 65 to 3,835 s each on 8 vCPUs (AMD EPYC, Intel Xeon).", "HSE06 band edges of the host in our DFT code (16 atoms): 15 s on 16 vCPUs (AMD EPYC).", "HSE06 relaxation of the host's own cell in our DFT code (16 atoms): 73 s on 8 vCPUs (Intel Xeon).", "HSE06 band edges of the host in our DFT code (16 atoms): 43 s on 8 vCPUs (AMD EPYC).", "DD-RSH-CAM single point, with a search for lower states, in our DFT code, 2 runs (64 atoms): 198 to 220 s each on 8 vCPUs (AMD EPYC).", "DD-RSH-CAM relaxation, with a search for lower states, in our DFT code, 8 runs (64 atoms): 95 to 4,936 s each on 8 vCPUs (AMD EPYC, Intel Xeon).", "DD-RSH-CAM band edges of the host in our DFT code (16 atoms): 23 s on 16 vCPUs (AMD EPYC).", "DD-RSH-CAM relaxation of the host's own cell in our DFT code (16 atoms): 127 s on 8 vCPUs (Intel Xeon).", "DD-RSH-CAM band edges of the host in our DFT code (16 atoms): 192 s on 8 vCPUs (Intel Xeon).", "HSE06 single point of a reference in our DFT code, 2 runs (1 to 2 atoms): 32 to 41 s each on 8 vCPUs (AMD EPYC).", "r²SCAN single point, with a search for lower states, in our DFT code, 5 runs (64 atoms): 20 to 197 s each on 8 vCPUs (AMD EPYC, Intel Xeon).", "r²SCAN single point of a reference in our DFT code, 2 runs (1 to 2 atoms): 8 to 9 s each on 8 vCPUs (AMD EPYC).", "G₀W₀ of the host in our DFT code (16 atoms): 19 s on 16 vCPUs (AMD EPYC).", "G₀W₀ of a doped supercell in our DFT code (64 atoms): 33 s on 16 vCPUs (Intel Xeon)."]}